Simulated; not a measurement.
{"formula": "K3Np(PO4)2", "space_group": "P2_1/m", "property": "Bader charges", "method": {"name": "r²SCAN+U (U = 1 eV on Np), with Bader's analysis of the density", "program": "our DFT code", "known_error": "In our tests on over 100 crystals, our DFT code's and VASP's mean charges of an element differed by 0.01 e in the median, and by about 0.3 e at most, in perchlorates, where our DFT code's match a calculation with all the electrons."}, "notes": ["A Bader charge is not an oxidation state: in a salt it's usually smaller, and in an alloy it also counts how the atoms share the space.", "Our own script averages the atoms' charges, and gives any maximum of the density on a bond between two like atoms of a non-metal or metalloid to those atoms.", "The values leave out spin–orbit coupling.", "The remaining notes are on the crystal's structure and ground state.", "The ground state's moments on neptunium are the spins alone, without the orbital moments that spin–orbit coupling brings. The real moments on neptunium, and their order, may be quite different, or they may vanish.", "With spin–orbit coupling a gap in r²SCAN+U is usually too narrow, so it needn't be nearer the real one than the gap without.", "r²SCAN+U can choose the wrong magnetic order, or give one to a crystal that really has none."], "caution": "The crystal's structure or ground state is in some doubt; see the notes after the results.", "structure": {"cell": {"a": 7.471, "b": 5.628, "c": 9.61, "beta": 90.81}, "sites": [["K", "2e", 0.0101, 0.25, 0.1907], ["K", "2e", 0.2983, 0.25, 0.9158], ["K", "2e", 0.8612, 0.25, 0.5944], ["Np", "2e", 0.5088, 0.25, 0.2928], ["P", "2e", 0.3001, 0.25, 0.5742], ["P", "2e", 0.7376, 0.25, 0.9153], ["O", "2e", 0.2181, 0.25, 0.4254], ["O", "2e", 0.5059, 0.25, 0.5604], ["O", "2e", 0.6823, 0.25, 0.0701], ["O", "2e", 0.9404, 0.25, 0.9005], ["O", "4f", 0.2398, 0.0257, 0.6535], ["O", "4f", 0.3427, 0.5263, 0.1561]], "relaxed_in": "r²SCAN+U (U = 1 eV on Np)", "starting_structure": "a guess, made by putting other elements into another crystal's structure, and relaxing or resizing it with learned potentials"}, "values": {"mean_charges_e": {"K": 0.87, "Np": 2.28, "P": 3.85, "O": -1.57}, "mean_basin_volumes_Å3": {"K": 18.1, "Np": 18.3, "P": 2.8, "O": 15.5}}, "ground_state": {"method": "r²SCAN+U", "program": "our DFT code", "energy_above_hull_meV_per_atom": 0, "magnetic_order": "ferromagnetic", "kind_of_order_is_decided_in_this_method": false}, "notes_on_the_results": {"notes": ["The remaining notes are on the crystal's structure and ground state.", "The magnetic order is undecided, since the lowest states are too close to rank with confidence.", "The gap depends on the order: in r²SCAN+U and on the same k-points, another state, with opposed spins and no net moment, has a gap that is 0.08 eV wider."]}, "run_times": {"this_property": ["Our DFT code, r²SCAN+U single point with Bader charges (28 atoms, 96 k-points, spin-polarised): 82 s on 16 vCPUs (Intel Xeon)."]}}